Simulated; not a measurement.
{"formula": "YSc3O6", "space_group": "Ia-3", "property": "point defect", "of": {"defect": "O vacancy"}, "method": {"name": "DD-RSH-CAM supercell at one k-point, with the atoms relaxed from where r²SCAN left them after a search in PBEsol, and corrected for its size, with r²SCAN's changes of energy in a larger supercell of 160 atoms", "program": "VASP 6.6.1, with our DFT code for the band gap and the permittivities, and pydefect 0.10.1 for the correction", "known_error": "Seven anion vacancies' levels were 0.2 eV from measured ones on average; those tests had no larger supercell and no relaxation in the hybrid."}, "notes": ["Charges from +2 to 0 were calculated, in a supercell of 80 atoms whose images lie 10.0 Å apart. There, at one mean-value k-point, away from Γ, VASP relaxed six defect structures with PBEsol, and then, with r²SCAN, the best at each charge that the defect held. A relaxation stops, often at its first step in the second functional, once it is predicted to gain under 4 meV more in the first or 8 meV in the second, and that gain is counted. One that runs out of steps may have up to 50 meV left. The size correction (after Kumagai and Oba) uses a static permittivity of 17.1.", "In our tests on nine oxides of Zn, Cd or main-group metals, DD-RSH-CAM's gap was always wider than the measured one, by 0.7 eV on average. So this gap may be too wide, and levels may lie nearer one edge or both than is given.", "The remaining notes are on the crystal's structure and ground state.", "The gap in r²SCAN is typically 20 to 30% too narrow, by our tests."], "caution": "Some of these results are doubtful; see the notes after them.", "values": {"host_band_gap_eV": 7.06, "stable_charges": [2, 1, 0], "further_charges_may_be_stable": true, "transition_levels": [{"charges": "+2/+1", "above_valence_band_eV": 4.19, "below_conduction_band_eV": 2.88}, {"charges": "+1/0", "above_valence_band_eV": 5.06, "below_conduction_band_eV": 2.0}], "capture_of_a_carrier": {"charge_before": 1, "captures": "hole", "zero_phonon_line_eV": 4.19, "relaxation_energy_eV": 1.23, "mean_phonon_energy_meV": 57, "huang_rhys_factor": 21.4, "classical_barrier_to_nonradiative_capture_eV": 1.79, "emission_peak_if_radiative_eV": 2.96, "emission_width_at_300_K_eV": 0.7}}, "structure": {"cell": {"a": 10.032}, "sites": [["Y", "8a", 0, 0, 0], ["Sc", "24d", 0.2804, 0, 0.25], ["O", "48e", 0.1022, 0.1484, 0.6318]], "relaxed_in": "r²SCAN", "starting_structure": "an ordered model of a disordered alloy, made by putting other elements into a structure from the Materials Project or the Crystallography Open Database and relaxing it with the learned potential PET-OMat"}, "ground_state": {"method": "r²SCAN", "program": "our DFT code", "energy_above_hull_meV_per_atom": 33, "magnetic_order": "none"}, "notes_on_the_results": {"notes": ["VASP then relaxed the perfect cell and three of the defect's structures in DD-RSH-CAM, on the same lattice. The perfect cell's atoms moved by up to 0.02 Å, which gained 0.10 eV, and the defect's structures were given the same moves beforehand. The valence-band top is the perfect cell's highest level, moved by r²SCAN's step from its k-point to the true top. The gap of 7.06 eV is DD-RSH-CAM's by our DFT code on r²SCAN's structure, plus the 0.07 eV by which relaxing widened it at the cell's k-point. DD-RSH-CAM's share of exact exchange falls from 100% at short range to 24% at long range, which is the inverse of the crystal's electronic permittivity, and is half way between at 0.3 Å.", "With r²SCAN, VASP also relaxed the states that are stable or nearly so in a larger supercell, of 160 atoms whose images lie 14.2 Å apart, and corrected them likewise. That changed their energies by +0.02 eV at +2, −0.01 eV at +1 and 0.00 eV at 0. DD-RSH-CAM wasn't run in that cell, and its energies at those charges are given the same changes.", "As the Fermi level rises through the gap, the defect's charge goes from +2 to +1, then 0. (+2/+1) lies 4.19 eV above the valence-band top and 2.88 eV below the conduction-band bottom. (+1/0) lies 5.06 eV above the valence-band top and 2.00 eV below the conduction-band bottom. No negative state was found to be stable in the gap.", "Counting from the valence-band top, the study from r²SCAN's energies, in HSE06's gap of 5.4 eV, has (+2/+1) at 3.22 eV; (+1/0) at 4.05 eV. That puts (+2/+1) 2.19 eV and (+1/0) 1.36 eV below HSE06's conduction-band bottom.", "At a charge of +2, its 3 nearest Sc (at first 2.08 to 2.22 Å away) move about 0.25 Å outwards, and its nearest Y (at first 2.23 Å away) moves about 0.15 Å outwards. At a charge of +1, with one unpaired electron and 72% of the atoms' spin on one Y and three Sc, its 3 nearest Sc (at first 2.08 to 2.22 Å away) move about 0.15 Å outwards, and its nearest Y (at first 2.23 Å away) moves about 0.1 Å outwards. At a charge of 0, its 3 nearest Sc (at first 2.08 to 2.22 Å away) move about 0.05 Å outwards, and its nearest Y (at first 2.23 Å away) moves by under 0.05 Å on average.", "The defect's own relaxation in DD-RSH-CAM gained 0.04 eV at +2, 0.05 eV at +1 and 0.01 eV at 0.", "At a charge of +1 the defect can capture a hole from the valence-band top, which frees 4.19 eV. The atoms then move, by 2.2 amu^½ Å in mass-weighted distance, and give 1.23 eV to phonons, so the emission peaks at 2.96 eV. Of that relaxation, 0.37 eV is the correction for the cell's size, mostly for the ions' polarisation beyond it. The motion and its forces are only those within the cell. By the forces that set off that motion, the phonons' mean energy is 57 meV, and so the Huang–Rhys factor is 21. That makes the band 0.62 eV wide at half its height in the cold, and 0.70 eV at 300 K. The two states' parabolas cross 1.8 eV up, which is the classical barrier to capture without light. Any error in DD-RSH-CAM's gap passes into these energies. Stiff modes rule the phonons' mean energy, so the Huang–Rhys factor is a lower bound. This hybrid's light wasn't checked against measurement.", "No run was made at a negative charge, since the search stops where PBEsol shows no level of the defect's own for more electrons, so such a state isn't ruled out."]}, "run_times": {"this_property": ["Our DFT code, r²SCAN DFPT permittivity and Born charges with their ground state (40 atoms, 3×3×3 k-mesh, further k-points of its own for the field's response): 27 s on 16 vCPUs (AMD EPYC).", "Our DFT code, RPA@r²SCAN dielectric matrix at one q-point with its ground state (40 atoms, 1 k-point, 2,106 empty bands, 100 eV screening cutoff): 77 s on 16 vCPUs (AMD EPYC).", "Our DFT code, DD-RSH-CAM single point (40 atoms, 3×3×3 k-mesh): 69 s on 16 vCPUs (AMD EPYC).", "Our DFT code, DD-RSH-CAM's screened stand-in single point with band energies (40 atoms, 3×3×3 k-mesh, bands at 4 k-points): 5.2 min on 16 vCPUs (Intel Xeon).", "Our DFT code, r²SCAN single point (40 atoms, 3×3×3 k-mesh): 6 s on 16 vCPUs (AMD EPYC).", "Our DFT code, HSE06 single point with band energies (40 atoms, 3×3×3 k-mesh, bands at 4 k-points): 2.9 min on 16 vCPUs (AMD EPYC).", "Our DFT code, r²SCAN single point with band energies (40 atoms, 32 k-points, bands at 4 k-points): 40 s on 4 vCPUs (Intel Xeon Platinum 8259CL).", "Our DFT code, r²SCAN DFPT Γ-point phonons, permittivity and Born charges with their ground state (40 atoms, 3×3×3 k-mesh, further k-points of its own for the field's response): 1.7 min on 16 vCPUs (AMD EPYC).", "pydefect, finite-size charge corrections, 12 runs: 2 to 3 s each on 4 vCPUs, summing to 29 s.", "Its runs, timed or not, include those on the perfect crystal, and the semilocal search for the defect's structures."]}}